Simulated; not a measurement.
{"formula": "Zr6Co2Zn", "space_group": "Immm", "property": "relaxed structure and formation energy", "method": {"name": "r²SCAN", "program": "dft", "known_error": "On alloys and other crystals with few anions or none in our tests, it missed measured formation enthalpies by 0.05 eV per atom and volumes by 1.5% on average. Its competing phases and elements may have used any of our builds. Put on one zero, their energies agreed within 0.13 meV per atom in nine of ten, but about one magnetic run in fifty ended in another state."}, "notes": ["A learned potential took the relaxation's first steps, and DFT finished it. No distortion of lower symmetry was looked for, except any that an order of spins or orbitals brings, so the crystal may be unstable against one.", "The hull is built from a list of measured and predicted phases of these elements, in the same method. Most of those were relaxed by a learned potential and then loosely by DFT, which in a few left the potential's cell as it was.", "In our tests the cohesive energies of 22 transition metals missed by 0.4 eV per atom on average, and a compound carries its elements' errors in proportion.", "The states at the Fermi level are averaged over about 0.1 eV.", "A label such as Zr1 counts that element's sites, in the structure's order.", "The formation energy is relative to ω-Zr (lower in r²SCAN than its usual form), ferromagnetic fcc Co (lower in r²SCAN than its usual form) and hcp Zn.", "Our list of phases has no other structure of this formula, so none was compared.", "r²SCAN puts the magnetic metals Cr, Fe and Co too low in energy beside many of their compounds, so one that has been made can seem unstable, most of all where that element is among its competing phases. In our tests, the formation energies of CoSb, Co₂P, Zr₂Co, HfCo₂, FeGe, FeSi and Cr₃Si lay about 0.1 to 0.2 eV per atom above measured ones, but those of Pt's alloys with Cr or Fe (CrPt₃, FePt, FePt₃ and Fe₃Pt) lay about as far below."], "caution": "Some of these results are doubtful; see the notes after them.", "structure": {"cell": {"a": 8.519, "b": 8.649, "c": 9.519}, "sites": [["Zr", "8l", 0, 0.2989, 0.2289], ["Zr", "8m", 0.1973, 0, 0.1744], ["Zr", "8n", 0.2979, 0.3192, 0], ["Co", "4g", 0, 0.1566, 0], ["Co", "4i", 0, 0, 0.3669], ["Zn", "2b", 0, 0.5, 0.5], ["Zn", "2d", 0.5, 0, 0.5]], "relaxed_in": "r²SCAN", "before_relaxation": {"source": "a calculated one from the Alexandria database", "space_group": "Immm", "cell": {"a": 8.4, "b": 8.644, "c": 9.71}, "sites": [["Zr", "8l", 0, 0.302, 0.2334], ["Zr", "8m", 0.1972, 0, 0.1748], ["Zr", "8n", 0.2966, 0.3138, 0], ["Co", "4g", 0, 0.155, 0], ["Co", "4i", 0, 0, 0.3721], ["Zn", "2b", 0, 0.5, 0.5], ["Zn", "2d", 0.5, 0, 0.5]]}}, "values": {"formation_energy_eV_per_atom": -0.138, "energy_above_hull_meV_per_atom": 75, "cohesive_energy_eV_per_atom": 5.15, "band_gap_eV": 0.0, "states_at_fermi_level_per_eV_per_atom": 0.99, "unenhanced_sommerfeld_coefficient_mJ_per_K2_per_mol_of_atoms": 2.33, "density_g_per_cm3": 6.92, "volume_Å3_per_atom": 19.48, "magnetic_order": "ferromagnetic", "kind_of_order_is_decided_in_this_method": false, "net_moment_μB_per_formula_unit": 0.13, "dimensions_of_bonding": 3, "is_polar": false, "nearest_neighbours_Å": {"Zr–Co": 2.49, "Zr–Zn": 2.79}, "neighbours": {"Zr1": "2 Co at 2.50 and 2.90 Å, 2 Zn at 2.79 and 3.11 Å and 9 Zr at 3.13 to 3.48 Å", "Zr2": "3 Co (1 at 2.49 and 2 at 2.72 Å), 1 Zn at 3.07 Å and 10 Zr at 3.13 to 3.47 Å", "Zr3": "3 Co (2 at 2.65 and 1 at 2.90 Å), 2 Zn at 2.98 and 3.25 Å and 10 Zr at 3.13 to 3.47 Å", "Co1": "8 Zr (2 at 2.50, 4 at 2.72 and 2 at 2.90 Å), 1 Co at 2.71 Å and 1 Zn at 2.97 Å", "Co2": "8 Zr (2 at 2.49, 4 at 2.65 and 2 at 2.90 Å) and 1 Co at 2.53 Å", "Zn1": "12 Zr (4 at 3.07, 4 at 3.11 and 4 at 3.25 Å) [icosahedron]", "Zn2": "8 Zr (4 at 2.79 and 4 at 2.98 Å) and 2 Co at 2.97 Å"}, "lowest_mixture_of_other_formulas": [{"formula": "ZrCo", "space_group": "Pm-3m", "share_of_atoms": 0.444, "formation_energy_eV_per_atom": -0.318, "structure_is_from": "the Materials Project"}, {"formula": "Zr", "share_of_atoms": 0.333}, {"formula": "ZrZn", "space_group": "Pm-3m", "share_of_atoms": 0.222, "formation_energy_eV_per_atom": -0.322, "structure_is_from": "the Materials Project"}], "energy_above_that_mixture_meV_per_atom": 75}, "notes_on_the_results": {"notes": ["Its moments are too faint for the states to be ranked, so the kind of order isn't decided.", "DFT often gives a metal weak moments that the real one lacks, so this one's may not be real."]}, "run_times": {"relaxation_and_ground_state": ["The learned potential PET-OMat, first guess at the structure, which DFT may not use (18 atoms): 17 s on 4 vCPUs (AMD EPYC).", "r²SCAN single point, 2 runs (18 atoms): 9 s (96 k-points, light settings) and 18 s (3×3×3 k-mesh, spin-polarised) on 4 vCPUs (AMD EPYC).", "r²SCAN single point, 10 runs (spin-polarised): from 32 s (18 atoms, 96 k-points, light settings) to 83 s (18 atoms, 256 k-points) on 16 vCPUs (Intel Xeon), summing to 8.6 min.", "r²SCAN relaxation, 2 runs (18 atoms, 5×5×5 k-mesh, spin-polarised): 2.1 min (12 steps) and 3.6 min (11 steps) on 16 vCPUs (Intel Xeon).", "r²SCAN single point with band energies (18 atoms, 256 k-points, bands at 153 k-points, spin-polarised): 2.2 min on 16 vCPUs (Intel Xeon).", "Together these used 4.5 vCPU-hours."]}}